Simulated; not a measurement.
{"formula": "ScVMn4", "space_group": "R3m", "property": "relaxed structure and formation energy", "method": {"name": "r²SCAN", "program": "dft", "known_error": "On magnetic metals in our tests, it missed measured formation enthalpies by 0.08 eV per atom and volumes by 2% on average. Its competing phases and elements may have used any of our builds. Put on one zero, their energies agreed within 0.13 meV per atom in nine of ten, but about one magnetic run in fifty ended in another state."}, "notes": ["A learned potential took the relaxation's first steps, and DFT finished it. No distortion of lower symmetry was looked for, except any that an order of spins or orbitals brings, so the crystal may be unstable against one.", "The hull is built from a list of measured and predicted phases of these elements, in the same method. Most of those were relaxed by a learned potential and then loosely by DFT, which in a few left the potential's cell as it was.", "In our tests the cohesive energies of 22 transition metals missed by 0.4 eV per atom on average, and a compound carries its elements' errors in proportion.", "The states at the Fermi level are averaged over about 0.1 eV.", "A label such as Mn1 counts that element's sites, in the structure's order.", "The formation energy is relative to hcp Sc (ferromagnetic in r²SCAN, unlike the real metal; the moments lower that metal by about 40 meV per Sc atom), bcc V and antiferromagnetic δ-Mn (lower in r²SCAN than its usual form).", "Our list of phases has no other structure of this formula, so none was compared.", "r²SCAN can give a metal moments that are too large, or that the real one lacks, and can choose the wrong order.", "r²SCAN's large moments on Mn made several metals' volumes over 5% too large in our tests."], "caution": "Some of these results are doubtful; see the notes after them.", "structure": {"cell": {"a": 5.2, "c": 11.874}, "sites": [["Sc", "3a", 0, 0, 0], ["V", "3a", 0, 0, 0.2499], ["Mn", "3a", 0, 0, 0.6288], ["Mn", "9b", 0.1674, 0.8326, 0.4625]], "relaxed_in": "r²SCAN", "before_relaxation": {"source": "a calculated one from the Alexandria database", "space_group": "F-43m", "cell": {"a": 6.784}, "sites": [["Sc", "4a", 0, 0, 0], ["V", "4c", 0.25, 0.25, 0.25], ["Mn", "16e", 0.6246, 0.6246, 0.6246]]}}, "values": {"formation_energy_eV_per_atom": -0.03, "energy_above_hull_meV_per_atom": 119, "cohesive_energy_eV_per_atom": 3.63, "band_gap_eV": 0.0, "states_at_fermi_level_per_eV_per_atom": 0.69, "unenhanced_sommerfeld_coefficient_mJ_per_K2_per_mol_of_atoms": 1.62, "density_g_per_cm3": 5.65, "volume_Å3_per_atom": 15.45, "magnetic_order": "ferrimagnetic", "kind_of_order_is_decided_in_this_method": true, "net_moment_μB_per_formula_unit": 3.91, "dimensions_of_bonding": 3, "is_polar": true, "nearest_neighbours_Å": {"Mn–Mn": 2.48, "Sc–Mn": 2.85, "V–Mn": 2.94}, "neighbours": {"Sc": "12 Mn (3 at 2.85, 6 at 3.02 and 3 at 3.04 Å) and 4 V (1 at 2.97 and 3 at 3.16 Å)", "V": "12 Mn (3 at 2.94, 6 at 2.97 and 3 at 3.05 Å) and 4 Sc (1 at 2.97 and 3 at 3.16 Å)", "Mn1": "6 Mn at 2.48 Å, 3 Sc at 3.04 Å and 3 V at 3.05 Å [icosahedron]", "Mn2": "6 Mn (2 at 2.48, 2 at 2.59 and 2 at 2.61 Å), 3 Sc (1 at 2.85 and 2 at 3.02 Å) and 3 V (1 at 2.94 and 2 at 2.97 Å) [icosahedron]"}, "lowest_mixture_of_other_formulas": [{"formula": "ScMn2", "space_group": "Fd-3m", "share_of_atoms": 0.5, "formation_energy_eV_per_atom": -0.138, "structure_is_by_analogy": true}, {"formula": "VMn2", "space_group": "I4/mmm", "share_of_atoms": 0.5, "formation_energy_eV_per_atom": -0.161, "structure_is_by_analogy": true}], "energy_above_that_mixture_meV_per_atom": 119}, "notes_on_the_results": {"notes": ["The crystal's relaxation began in space group F-43m with 6 atoms in the primitive cell, and didn't keep that symmetry.", "Against the structure on which the magnetic orders were first compared, the lowest one's relaxation strains the crystal by up to 4.8%."]}, "run_times": {"relaxation_and_ground_state": ["The learned potential PET-OMat, first guess at the structure, which DFT may not use (6 atoms): 15 s on 4 vCPUs (Intel Xeon).", "r²SCAN single point, 3 runs (6 atoms, spin-polarised): from 20 s (5×5×5 k-mesh) to 2.5 min (8×8×8 k-mesh, light settings) on 4 vCPUs (Intel Xeon), summing to 5.2 min.", "r²SCAN relaxation, 2 runs (6 atoms, spin-polarised): 27 s (8×8×8 k-mesh, 7 steps) and 27 s (432 k-points, 5 steps) on 4 vCPUs (Intel Xeon).", "r²SCAN relaxation, 5 runs (spin-polarised): from 11 s (6 atoms, 8×8×8 k-mesh, 7 steps) to 68 s (12 atoms, 256 k-points, 12 steps) on 16 vCPUs, summing to 2.1 min.", "r²SCAN single point, 23 runs: from 6 s (6 atoms, 8×8×8 k-mesh, light settings) to 74 s (6 atoms, 10×10×10 k-mesh, spin-polarised) on 4 vCPUs, summing to 9.2 min.", "r²SCAN single point, 4 runs (12 atoms, spin-polarised): from 10 s (256 k-points, light settings) to 76 s (500 k-points) on 16 vCPUs, summing to 1.9 min.", "r²SCAN single point with band energies (6 atoms, 10×10×10 k-mesh, bands at 247 k-points, spin-polarised): 69 s on 16 vCPUs (Intel Xeon).", "Together these used 2.4 vCPU-hours."]}}